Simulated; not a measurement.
{"formula": "BaSr2In2As4", "space_group": "C2/m", "property": "refractive index and optical absorption", "method": {"name": "r²SCAN+rVV10 by independent particles, moved to HSE06's gap, without excitons, local fields, phonons or spin–orbit coupling", "program": "dft", "known_error": "In our tests on 54 crystals with direct gaps over 1.2 eV, it missed the refractive index measured below the gap by 3% on average, while Abbe numbers were about a quarter too high, and absorption near the edge was often only half the measured."}, "notes": ["Coordinates of k are in the reciprocal axes of the conventional cell."], "caution": "The crystal's structure or ground state is in some doubt; see the notes after the results.", "values": {"refractive_index_at_long_wavelengths": 3.72, "electronic_permittivity": 13.8, "refractive_index_at_589_nm": 3.57, "refractive_index_at_589_nm_by_polarisation": {"at 33° from c": 3.6, "along b": 3.8, "at 14° from a": 3.82}, "birefringence_at_long_wavelengths": 1.339, "birefringence_at_589_nm": 0.22, "abbe_number": null, "onset_of_direct_absorption_at_1_per_μm_eV": 0.61, "onset_above_band_gap_eV": 0.19, "onset_of_direct_absorption_at_10_per_μm_eV": 1.52, "direct_absorption_at_589_nm_per_μm": 32, "efficiency_of_an_ideal_solar_cell_0.5_μm_thick_by_direct_absorption_percent": 9.7}, "structure": {"cell": {"a": 16.638, "b": 4.332, "c": 7.685, "beta": 109.43}, "sites": [["Ba", "2a", 0, 0, 0], ["Sr", "4i", 0.1253, 0, 0.545], ["In", "4i", 0.3298, 0, 0.011], ["As", "4i", 0.219, 0, 0.2204], ["As", "4i", 0.4734, 0, 0.2974]], "relaxed_in": "r²SCAN+rVV10", "starting_structure": "a calculated one from the Alexandria database"}, "ground_state": {"method": "r²SCAN+rVV10", "program": "dft", "energy_above_hull_meV_per_atom": 90, "magnetic_order": "none"}, "notes_on_the_results": {"notes": ["Every transition is moved up by 0.19 eV, which makes the least direct gap 0.56 eV, as in HSE06. The band gap in HSE06 is 0.42 eV, and without phonons nothing is absorbed between the two.", "The transition across r²SCAN+rVV10's least direct gap, at the zone-boundary point k = (1, 0, 0), is weak: its Kane energy 2|p|²/m is 0.33 eV, as a mean over polarisations. The first transition at that point whose mean Kane energy is 1 eV or more lies 1.21 eV higher.", "Some polarisation reaches 1 per μm at 0.57 eV, and at 1.48 eV all of them do, a spread of 0.91 eV. The first polarisation lies at 36° from c and the last at 14° from a, 87° apart.", "Up to 8 eV, the mean ε₂, smoothed by 0.1 eV, has peaks of 13 at 1.9 eV and 13 at 3.2 eV.", "Light of 589 nm lies above the direct gap, so the index there is the real part of a complex one, which we haven't tested and which can change fast with the wavelength. The mean index doesn't rise from 656 nm to 486, where it is 4.05 and 3.36, so it has no Abbe number.", "Sunlight (AM1.5G) offers 66.8 mA/cm² above the band gap of 0.42 eV, of which a film 500 nm thick on a mirror, with no reflection at its front, absorbs 61.0 by direct transitions. With only the radiative loss of a perfect absorber with that gap, a film's efficiency would be 9.7%.", "The onsets share the error of HSE06's gap. In our tests on 27 semiconductors to which it gave under 1 eV, HSE06 missed the measured gap by 0.2 eV on average.", "The remaining notes are on the crystal's structure and ground state.", "In r²SCAN+rVV10, a gap as narrow as this crystal's is often half the real one, or less."]}, "run_times": {"this_property": ["HSE06 single point with band energies, 2 runs (9 atoms, 80 k-points): 30 s (bands at 6 k-points) and 30 s (bands at 5 k-points) on 16 vCPUs (AMD EPYC).", "r²SCAN+rVV10 single point with independent-particle optics (9 atoms, 135 k-points, 120 bands, k·p interpolation between the k-points): 74 s on 4 vCPUs (AMD EPYC).", "r²SCAN+rVV10 single point with independent-particle optics (9 atoms, 135 k-points, 1 k-point for the optics, 28 empty bands): 37 s on 4 vCPUs (AMD EPYC).", "Together these used 23 vCPU-minutes."]}}